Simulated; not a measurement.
{"series": "the reactions of one bond (at Al202–O112, one of the stack's own Al–O bonds) in a stack of Al₂O₃ on Si(001), by the reagent", "what_changes": "the reagent", "about": "These values are gathered from the members' own records, and the series may have further members that aren't given here. A pair of members is compared in the methods that have both. The methods disagree on it if two put it in opposite orders, each by more than any stated margin, and it's otherwise too close to tell if one is within that margin. Signs are counted likewise. A percentage is null where the mean size is within the margin. Agreement between methods doesn't show that they're right.", "quantities": [{"quantity": "the barrier from the start, in eV", "methods_and_checks": ["Plane-wave PAW DFT, with waves that fade out about a cutoff of 510 eV and end at 561, the one k-point (¼, ¼, ¼) and 0.01 eV of Gaussian smearing. A learned potential proposed each route, and r²SCAN and HSE06 each relaxed its ends and its elastic band, unless a member's note says otherwise. The other hybrids are single points on HSE06's path, and the other functionals on r²SCAN's. Each member has its own lowest route, so the partner atoms can differ, as well as what the series changes. A route has a start and an end. Each is this route's own local minimum, with the reactants or the products side by side, and their lowest form can lie well under it. Against 10 measured activation energies of H₂'s reaction with dangling bonds and of the H's loss, with zero-point terms, HSE06 was 0.35 eV off on average (16% of their size). That missed our marks, but beat predicting no change between like cases. The others' mean misses were: HISS 0.36 eV (17%), r²SCAN 0.39 eV (18%). At the Si and Ge of a channel, its barriers counted from H₂ in the gas were on average 0.33 eV too low (21%), and its energies to free an H atom 0.48 eV too high (18%). Some of the measured barriers count from H₂ dissolved in the oxide, which could move that first error by 0.1 eV (6%) either way. Those are all in Si, SiGe, SiC or SiO₂, and no other material's, passivant's or step's energy was checked. On Al₂O₃ on Si(001): The disorder of so small a cell leaves a built-in field of about 0.7 V/nm in the film, in HSE06, which shifts its levels with depth."], "members": [{"member": "H₂", "note": "The step is Al–O + H₂ → Al–H + H–O.", "HSE06": 1.38, "HISS": 1.37, "r²SCAN": 1.42, "r²SCAN+rVV10": 1.45, "RPBE": 1.47}, {"member": "H₂O", "note": "The step is Al–O + H₂O → Al–OH + H–O. In HSE06 and r²SCAN the program warned that an end may lie above its minimum, which would make the barrier from it too low. In HSE06 the path passes a well of at least 0.70 eV, so it is more than one step, and only one of its tops was climbed. In HSE06 the path dips at least 0.56 eV under its start on that side of the top, so the barrier from that dip is higher. In r²SCAN the path passes a well of at least 0.69 eV, so it is more than one step, and only one of its tops was climbed. In r²SCAN the path dips at least 0.39 eV under its start on that side of the top, so the barrier from that dip is higher.", "HSE06": 0.34, "HISS": 0.25, "r²SCAN": 0.44, "r²SCAN+rVV10": 0.52, "RPBE": 0.46}], "agreement": {"margin": 0.05, "all methods": {"on_each_member's_sign": {"agree": 2, "disagree": 0}, "on_each_pair's_order": {"agree": 1, "disagree": 0}}, "HISS against HSE06": {"on_each_member's_sign": {"agree": 2, "disagree": 0}, "on_each_pair's_order": {"agree": 1, "disagree": 0}, "mean_difference": -0.05, "mean_absolute_difference_as_percent_of_the_mean_size": 5.8, "mean_absolute_difference_in_changes_between_members_as_percent_of_their_mean_size": 7.7}, "r²SCAN against HSE06": {"on_each_member's_sign": {"agree": 2, "disagree": 0}, "on_each_pair's_order": {"agree": 1, "disagree": 0}, "mean_difference": 0.07, "mean_absolute_difference_as_percent_of_the_mean_size": 8.1, "mean_absolute_difference_in_changes_between_members_as_percent_of_their_mean_size": 5.8}, "r²SCAN+rVV10 against HSE06": {"on_each_member's_sign": {"agree": 2, "disagree": 0}, "on_each_pair's_order": {"agree": 1, "disagree": 0}, "mean_difference": 0.125, "mean_absolute_difference_as_percent_of_the_mean_size": 14.5, "mean_absolute_difference_in_changes_between_members_as_percent_of_their_mean_size": 10.6}, "RPBE against HSE06": {"on_each_member's_sign": {"agree": 2, "disagree": 0}, "on_each_pair's_order": {"agree": 1, "disagree": 0}, "mean_difference": 0.105, "mean_absolute_difference_as_percent_of_the_mean_size": 12.2, "mean_absolute_difference_in_changes_between_members_as_percent_of_their_mean_size": 2.9}}}, {"quantity": "the reverse barrier, in eV", "methods_and_checks": ["Plane-wave PAW DFT, with waves that fade out about a cutoff of 510 eV and end at 561, the one k-point (¼, ¼, ¼) and 0.01 eV of Gaussian smearing. A learned potential proposed each route, and r²SCAN and HSE06 each relaxed its ends and its elastic band, unless a member's note says otherwise. The other hybrids are single points on HSE06's path, and the other functionals on r²SCAN's. Each member has its own lowest route, so the partner atoms can differ, as well as what the series changes. A route has a start and an end. Each is this route's own local minimum, with the reactants or the products side by side, and their lowest form can lie well under it. Against 10 measured activation energies of H₂'s reaction with dangling bonds and of the H's loss, with zero-point terms, HSE06 was 0.35 eV off on average (16% of their size). That missed our marks, but beat predicting no change between like cases. The others' mean misses were: HISS 0.36 eV (17%), r²SCAN 0.39 eV (18%). At the Si and Ge of a channel, its barriers counted from H₂ in the gas were on average 0.33 eV too low (21%), and its energies to free an H atom 0.48 eV too high (18%). Some of the measured barriers count from H₂ dissolved in the oxide, which could move that first error by 0.1 eV (6%) either way. Those are all in Si, SiGe, SiC or SiO₂, and no other material's, passivant's or step's energy was checked. On Al₂O₃ on Si(001): The disorder of so small a cell leaves a built-in field of about 0.7 V/nm in the film, in HSE06, which shifts its levels with depth."], "members": [{"member": "H₂", "note": "The step is Al–O + H₂ → Al–H + H–O.", "HSE06": 0.56, "HISS": 0.57, "r²SCAN": 0.46, "r²SCAN+rVV10": 0.46, "RPBE": 0.5}, {"member": "H₂O", "note": "The step is Al–O + H₂O → Al–OH + H–O. In HSE06 and r²SCAN the program warned that an end may lie above its minimum, which would make the barrier from it too low. In HSE06 the path passes a well of at least 0.70 eV, so it is more than one step, and only one of its tops was climbed. In HSE06 the path dips at least 0.56 eV under its start on that side of the top, so the barrier from that dip is higher. In r²SCAN the path passes a well of at least 0.69 eV, so it is more than one step, and only one of its tops was climbed. In r²SCAN the path dips at least 0.39 eV under its start on that side of the top, so the barrier from that dip is higher.", "HSE06": 0.82, "HISS": 0.82, "r²SCAN": 0.88, "r²SCAN+rVV10": 0.91, "RPBE": 0.81}], "agreement": {"margin": 0.05, "all methods": {"on_each_member's_sign": {"agree": 2, "disagree": 0}, "on_each_pair's_order": {"agree": 1, "disagree": 0}}, "HISS against HSE06": {"on_each_member's_sign": {"agree": 2, "disagree": 0}, "on_each_pair's_order": {"agree": 1, "disagree": 0}, "mean_difference": 0.005, "mean_absolute_difference_as_percent_of_the_mean_size": 0.7, "mean_absolute_difference_in_changes_between_members_as_percent_of_their_mean_size": 3.8}, "r²SCAN against HSE06": {"on_each_member's_sign": {"agree": 2, "disagree": 0}, "on_each_pair's_order": {"agree": 1, "disagree": 0}, "mean_difference": -0.02, "mean_absolute_difference_as_percent_of_the_mean_size": 11.6, "mean_absolute_difference_in_changes_between_members_as_percent_of_their_mean_size": 61.5}, "r²SCAN+rVV10 against HSE06": {"on_each_member's_sign": {"agree": 2, "disagree": 0}, "on_each_pair's_order": {"agree": 1, "disagree": 0}, "mean_difference": -0.005, "mean_absolute_difference_as_percent_of_the_mean_size": 13.8, "mean_absolute_difference_in_changes_between_members_as_percent_of_their_mean_size": 73.1}, "RPBE against HSE06": {"on_each_member's_sign": {"agree": 2, "disagree": 0}, "on_each_pair's_order": {"agree": 1, "disagree": 0}, "mean_difference": -0.035, "mean_absolute_difference_as_percent_of_the_mean_size": 5.1, "mean_absolute_difference_in_changes_between_members_as_percent_of_their_mean_size": 19.2}}}, {"quantity": "the reaction energy, in eV", "methods_and_checks": ["Plane-wave PAW DFT, with waves that fade out about a cutoff of 510 eV and end at 561, the one k-point (¼, ¼, ¼) and 0.01 eV of Gaussian smearing. A learned potential proposed each route, and r²SCAN and HSE06 each relaxed its ends and its elastic band, unless a member's note says otherwise. The other hybrids are single points on HSE06's path, and the other functionals on r²SCAN's. Each member has its own lowest route, so the partner atoms can differ, as well as what the series changes. A route has a start and an end. Each is this route's own local minimum, with the reactants or the products side by side, and their lowest form can lie well under it. Against 10 measured activation energies of H₂'s reaction with dangling bonds and of the H's loss, with zero-point terms, HSE06 was 0.35 eV off on average (16% of their size). That missed our marks, but beat predicting no change between like cases. The others' mean misses were: HISS 0.36 eV (17%), r²SCAN 0.39 eV (18%). At the Si and Ge of a channel, its barriers counted from H₂ in the gas were on average 0.33 eV too low (21%), and its energies to free an H atom 0.48 eV too high (18%). Some of the measured barriers count from H₂ dissolved in the oxide, which could move that first error by 0.1 eV (6%) either way. Those are all in Si, SiGe, SiC or SiO₂, and no other material's, passivant's or step's energy was checked. On Al₂O₃ on Si(001): The disorder of so small a cell leaves a built-in field of about 0.7 V/nm in the film, in HSE06, which shifts its levels with depth."], "members": [{"member": "H₂", "note": "The step is Al–O + H₂ → Al–H + H–O.", "HSE06": 0.81, "HISS": 0.81, "r²SCAN": 0.95, "r²SCAN+rVV10": 0.99, "RPBE": 0.97}, {"member": "H₂O", "note": "The step is Al–O + H₂O → Al–OH + H–O. In HSE06 and r²SCAN the program warned that an end may lie above its minimum, which would make the barrier from it too low. In HSE06 the path passes a well of at least 0.70 eV, so it is more than one step, and only one of its tops was climbed. In HSE06 the path dips at least 0.56 eV under its start on that side of the top, so the barrier from that dip is higher. In r²SCAN the path passes a well of at least 0.69 eV, so it is more than one step, and only one of its tops was climbed. In r²SCAN the path dips at least 0.39 eV under its start on that side of the top, so the barrier from that dip is higher.", "HSE06": -0.48, "HISS": -0.57, "r²SCAN": -0.43, "r²SCAN+rVV10": -0.39, "RPBE": -0.35}], "agreement": {"margin": 0.05, "all methods": {"on_each_member's_sign": {"agree": 2, "disagree": 0}, "on_each_pair's_order": {"agree": 1, "disagree": 0}}, "HISS against HSE06": {"on_each_member's_sign": {"agree": 2, "disagree": 0}, "on_each_pair's_order": {"agree": 1, "disagree": 0}, "mean_difference": -0.045, "mean_absolute_difference_as_percent_of_the_mean_size": 7.0, "mean_absolute_difference_in_changes_between_members_as_percent_of_their_mean_size": 7.0}, "r²SCAN against HSE06": {"on_each_member's_sign": {"agree": 2, "disagree": 0}, "on_each_pair's_order": {"agree": 1, "disagree": 0}, "mean_difference": 0.095, "mean_absolute_difference_as_percent_of_the_mean_size": 14.7, "mean_absolute_difference_in_changes_between_members_as_percent_of_their_mean_size": 7.0}, "r²SCAN+rVV10 against HSE06": {"on_each_member's_sign": {"agree": 2, "disagree": 0}, "on_each_pair's_order": {"agree": 1, "disagree": 0}, "mean_difference": 0.135, "mean_absolute_difference_as_percent_of_the_mean_size": 20.9, "mean_absolute_difference_in_changes_between_members_as_percent_of_their_mean_size": 7.0}, "RPBE against HSE06": {"on_each_member's_sign": {"agree": 2, "disagree": 0}, "on_each_pair's_order": {"agree": 1, "disagree": 0}, "mean_difference": 0.145, "mean_absolute_difference_as_percent_of_the_mean_size": 22.5, "mean_absolute_difference_in_changes_between_members_as_percent_of_their_mean_size": 2.3}}}, {"quantity": "the top's height over the separated reactants, with the site neutral, any molecule in the gas and any carrier at the band edge of Si, in eV", "methods_and_checks": ["Plane-wave PAW DFT, with waves that fade out about a cutoff of 510 eV and end at 561, the one k-point (¼, ¼, ¼) and 0.01 eV of Gaussian smearing. A learned potential proposed each route, and r²SCAN and HSE06 each relaxed its ends and its elastic band, unless a member's note says otherwise. The other hybrids are single points on HSE06's path, and the other functionals on r²SCAN's. Each member has its own lowest route, so the partner atoms can differ, as well as what the series changes. A route has a start and an end. Each is this route's own local minimum, with the reactants or the products side by side, and their lowest form can lie well under it. Against 10 measured activation energies of H₂'s reaction with dangling bonds and of the H's loss, with zero-point terms, HSE06 was 0.35 eV off on average (16% of their size). That missed our marks, but beat predicting no change between like cases. The others' mean misses were: HISS 0.36 eV (17%), r²SCAN 0.39 eV (18%). At the Si and Ge of a channel, its barriers counted from H₂ in the gas were on average 0.33 eV too low (21%), and its energies to free an H atom 0.48 eV too high (18%). Some of the measured barriers count from H₂ dissolved in the oxide, which could move that first error by 0.1 eV (6%) either way. Those are all in Si, SiGe, SiC or SiO₂, and no other material's, passivant's or step's energy was checked. On Al₂O₃ on Si(001): The disorder of so small a cell leaves a built-in field of about 0.7 V/nm in the film, in HSE06, which shifts its levels with depth."], "members": [{"member": "H₂", "note": "The step is Al–O + H₂ → Al–H + H–O.", "HSE06": 1.58, "HISS": 1.53, "r²SCAN": 1.54, "r²SCAN+rVV10": 1.46, "RPBE": 1.96}, {"member": "H₂O", "note": "The step is Al–O + H₂O → Al–OH + H–O. In HSE06 and r²SCAN the program warned that an end may lie above its minimum, which would make the barrier from it too low. In HSE06 the path passes a well of at least 0.70 eV, so it is more than one step, and only one of its tops was climbed. In HSE06 the path dips at least 0.56 eV under its start on that side of the top, so the barrier from that dip is higher. In r²SCAN the path passes a well of at least 0.69 eV, so it is more than one step, and only one of its tops was climbed. In r²SCAN the path dips at least 0.39 eV under its start on that side of the top, so the barrier from that dip is higher.", "HSE06": 0.54, "HISS": 0.38, "r²SCAN": 0.36, "r²SCAN+rVV10": 0.19, "RPBE": 1.23}], "agreement": {"margin": 0.05, "all methods": {"on_each_member's_sign": {"agree": 2, "disagree": 0}, "on_each_pair's_order": {"agree": 1, "disagree": 0}}, "HISS against HSE06": {"on_each_member's_sign": {"agree": 2, "disagree": 0}, "on_each_pair's_order": {"agree": 1, "disagree": 0}, "mean_difference": -0.105, "mean_absolute_difference_as_percent_of_the_mean_size": 9.9, "mean_absolute_difference_in_changes_between_members_as_percent_of_their_mean_size": 10.6}, "r²SCAN against HSE06": {"on_each_member's_sign": {"agree": 2, "disagree": 0}, "on_each_pair's_order": {"agree": 1, "disagree": 0}, "mean_difference": -0.11, "mean_absolute_difference_as_percent_of_the_mean_size": 10.4, "mean_absolute_difference_in_changes_between_members_as_percent_of_their_mean_size": 13.5}, "r²SCAN+rVV10 against HSE06": {"on_each_member's_sign": {"agree": 2, "disagree": 0}, "on_each_pair's_order": {"agree": 1, "disagree": 0}, "mean_difference": -0.235, "mean_absolute_difference_as_percent_of_the_mean_size": 22.2, "mean_absolute_difference_in_changes_between_members_as_percent_of_their_mean_size": 22.1}, "RPBE against HSE06": {"on_each_member's_sign": {"agree": 2, "disagree": 0}, "on_each_pair's_order": {"agree": 1, "disagree": 0}, "mean_difference": 0.535, "mean_absolute_difference_as_percent_of_the_mean_size": 50.5, "mean_absolute_difference_in_changes_between_members_as_percent_of_their_mean_size": 29.8}}}]}